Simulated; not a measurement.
{"formula": "Ba2Tb2Cu2Ti2O11", "space_group": "P4/mmm", "property": "phonon spectrum", "method": {"name": "harmonic phonons by finite displacements in r²SCAN", "program": "Our DFT code for the forces and phonopy 4.13 for the interpolation, with our own scripts for the force constants and sums", "known_error": "In our tests of r²SCAN, 11 of 136 crystals with a measured structure had an imaginary mode, and in 7 crystals whose lowest mode was at 20i to 73i cm⁻¹, VASP's lay within 9 cm⁻¹ of it."}, "notes": ["The force constants are from frozen waves at 6 distinct wavevectors, on a superlattice that is at least 7 Å across.", "The LO–TO splitting is from Born charges and ε∞ found by perturbation theory in our DFT code with PBEsol+U, on the crystal as relaxed in PBEsol+U, with a U of 7 eV on Cu, so the longitudinal modes and the highest frequency are less sure than the rest.", "The optical frequencies at Γ are without the shift of the longitudinal modes.", "The zone's boundary is listed only where a wave doubles the cell.", "The dispersion's lines are in the reciprocal axes of the conventional cell, and run from Γ up to the wave that doubles the primitive cell. A point with * is interpolated, which is least sure for the lowest branches, and can make a real mode imaginary. At ζ = 0 the longitudinal modes have their shift for that direction. On a superlattice under 10 Å across, a low mode with * can be off by half or more, as one was in our test of HfVGe.", "A negative frequency is an imaginary one.", "Our tests of these vibrations against measurement had no crystal with a partly filled 4f shell in the core.", "The remaining notes are on the crystal's structure and ground state.", "Tb is calculated as trivalent, with its 4f electrons held in the core, so their moment and levels are left out. Its PAW file is pslibrary's, regenerated with an added f projector that was set by agreement with VASP.", "Tb's filled 4f level can really lie above the anions' bands, and narrow the gap greatly.", "r²SCAN can choose the wrong magnetic order, or give one to a crystal that really has none."], "caution": "Some of these results are doubtful; see the notes after them.", "values": {"has_imaginary_modes": true, "most_imaginary_frequency_cm-1": -204, "most_imaginary_at": "A", "highest_frequency_cm-1": 865, "optical_frequencies_at_gamma_cm-1": [-125, -125, 58, 58, 64, 64, 72, 88, 88, 113, 120, 131, 131, 133, 139, 139, 153, 153, 153, 165, 165, 176, 184, 184, 186, 186, 193, 232, 233, 271, 271, 281, 292, 292, 296, 334, 334, 341, 371, 371, 437, 460, 489, 568, 568, 571, 571, 573, 573, 598, 598, 618, 732, 761], "highest_longitudinal_frequency_at_gamma_cm-1": 785, "frequencies_at_zone_boundary_cm-1": {"A": [-204, -204, -201, -167, -28, -28, 52, 78, 91, 111, 111, 112, 119, 119, 129, 129, 129, 148, 152, 198, 198, 225, 226, 226, 248, 265, 265, 293, 293, 299, 299, 317, 317, 349, 362, 362, 416, 417, 422, 425, 425, 426, 432, 432, 457, 471, 471, 505, 511, 550, 553, 565, 565, 602, 606, 829, 865], "M": [-204, -204, -201, -167, -28, -28, 52, 77, 91, 109, 109, 112, 120, 120, 129, 129, 129, 149, 151, 193, 193, 225, 242, 242, 248, 253, 253, 292, 292, 301, 301, 318, 318, 349, 362, 362, 415, 416, 422, 425, 425, 429, 432, 432, 456, 471, 471, 505, 510, 550, 557, 562, 565, 598, 610, 829, 865], "R": [-176, -32, -24, 68, 73, 85, 85, 88, 94, 99, 113, 119, 134, 136, 154, 155, 159, 164, 169, 187, 191, 202, 218, 218, 228, 255, 262, 269, 272, 282, 293, 299, 308, 311, 312, 326, 333, 348, 359, 367, 392, 421, 446, 464, 488, 505, 510, 534, 548, 548, 555, 560, 578, 585, 587, 780, 823], "X": [-176, -32, -24, 67, 70, 85, 85, 90, 99, 101, 110, 113, 134, 139, 155, 155, 159, 163, 169, 186, 187, 191, 219, 227, 243, 254, 262, 266, 269, 282, 293, 299, 299, 311, 312, 330, 330, 352, 359, 367, 393, 421, 442, 467, 486, 501, 519, 534, 547, 548, 549, 560, 578, 585, 589, 780, 823], "Z": [-125, -125, 31, 31, 34, 34, 52, 52, 77, 77, 85, 85, 127, 131, 131, 132, 135, 138, 138, 153, 153, 165, 165, 178, 180, 184, 184, 186, 186, 193, 232, 232, 271, 271, 282, 292, 292, 334, 334, 341, 371, 371, 411, 437, 462, 489, 568, 568, 571, 571, 573, 573, 598, 598, 715, 732, 794]}, "dispersion_cm-1": {"(ζ, 0, 0)": {"ζ = 0": [-125, -42, 0, 0, 0, 58, 62, 64, 64, 72, 88, 112, 113, 120, 131, 131, 133, 139, 139, 153, 153, 157, 165, 176, 177, 184, 186, 186, 193, 231, 233, 271, 271, 273, 281, 292, 296, 307, 334, 341, 371, 371, 419, 437, 460, 489, 568, 568, 571, 571, 573, 581, 597, 618, 687, 732, 761], "ζ = 1/4*": [-86, -81, 44, 50, 52, 69, 77, 86, 90, 94, 104, 115, 118, 122, 149, 149, 154, 156, 163, 163, 169, 187, 201, 204, 205, 213, 227, 227, 232, 238, 261, 263, 283, 301, 311, 324, 339, 339, 351, 366, 369, 388, 422, 450, 457, 488, 532, 558, 561, 563, 566, 568, 589, 595, 630, 762, 796], "ζ = 1/2": [-176, -32, -24, 67, 70, 85, 85, 90, 99, 101, 110, 113, 134, 139, 155, 155, 159, 163, 169, 186, 187, 191, 219, 227, 243, 254, 262, 266, 269, 282, 293, 299, 299, 311, 312, 330, 330, 352, 359, 367, 393, 421, 442, 467, 486, 501, 519, 534, 547, 548, 549, 560, 578, 585, 589, 780, 823]}, "(ζ, ζ, 0)": {"ζ = 0": [-125, -42, 0, 0, 0, 58, 62, 64, 64, 72, 88, 112, 113, 120, 131, 131, 133, 139, 139, 153, 153, 157, 165, 176, 177, 184, 186, 186, 193, 231, 233, 271, 271, 273, 281, 292, 296, 307, 334, 341, 371, 371, 419, 437, 460, 489, 568, 568, 571, 571, 573, 581, 597, 618, 687, 732, 761], "ζ = 1/4*": [-132, -81, 25, 25, 54, 65, 84, 89, 93, 93, 94, 95, 96, 103, 117, 128, 154, 155, 170, 193, 210, 212, 228, 229, 232, 233, 250, 256, 271, 293, 299, 306, 307, 311, 319, 328, 338, 344, 357, 362, 401, 403, 440, 442, 456, 484, 499, 504, 532, 559, 569, 571, 583, 600, 626, 780, 820], "ζ = 1/2": [-204, -204, -201, -167, -28, -28, 52, 77, 91, 109, 109, 112, 120, 120, 129, 129, 129, 149, 151, 193, 193, 225, 242, 242, 248, 253, 253, 292, 292, 301, 301, 318, 318, 349, 362, 362, 415, 416, 422, 425, 425, 429, 432, 432, 456, 471, 471, 505, 510, 550, 557, 562, 565, 598, 610, 829, 865]}, "(0, 0, ζ)": {"ζ = 0": [-125, -125, 0, 0, 0, 58, 58, 64, 64, 82, 88, 88, 120, 131, 131, 133, 134, 139, 139, 153, 153, 165, 165, 171, 184, 184, 185, 186, 186, 193, 231, 233, 271, 271, 281, 292, 292, 334, 334, 341, 371, 371, 419, 437, 461, 489, 568, 568, 571, 571, 573, 573, 597, 597, 709, 732, 785], "ζ = 1/4*": [-125, -125, 16, 16, 27, 47, 47, 72, 72, 72, 87, 87, 124, 131, 131, 132, 134, 138, 138, 153, 153, 165, 165, 173, 183, 184, 184, 186, 186, 193, 232, 232, 271, 271, 282, 292, 292, 334, 334, 341, 371, 371, 415, 437, 461, 489, 568, 568, 571, 571, 573, 573, 597, 597, 712, 732, 790], "ζ = 1/2": [-125, -125, 31, 31, 34, 34, 52, 52, 77, 77, 85, 85, 127, 131, 131, 132, 135, 138, 138, 153, 153, 165, 165, 178, 180, 184, 184, 186, 186, 193, 232, 232, 271, 271, 282, 292, 292, 334, 334, 341, 371, 371, 411, 437, 462, 489, 568, 568, 571, 571, 573, 573, 598, 598, 715, 732, 794]}}, "density_of_states": {"bin_width_cm-1": 50, "percent_of_modes": [2, 10, 11, 10, 9, 9, 9, 6, 5, 5, 4, 9, 2, 0, 0, 2, 2, 0], "percent_imaginary": 5.3}, "mean_frequency_cm-1": null, "zero_point_energy_meV_per_atom": null, "vibrational_entropy_J_per_K_mol_atoms": null, "isochoric_heat_capacity_J_per_K_mol_atoms": null}, "structure": {"cell": {"a": 3.873, "c": 15.694}, "sites": [["Ba", "2g", 0, 0, 0.2683], ["Tb", "1a", 0, 0, 0], ["Tb", "1b", 0, 0, 0.5], ["Cu", "2h", 0.5, 0.5, 0.3984], ["Ti", "2h", 0.5, 0.5, 0.125], ["O", "1c", 0.5, 0.5, 0], ["O", "2h", 0.5, 0.5, 0.2432], ["O", "4i", 0, 0.5, 0.1103], ["O", "4i", 0, 0.5, 0.4083]], "relaxed_in": "r²SCAN", "starting_structure": "a calculated one from the Materials Project"}, "ground_state": {"method": "r²SCAN", "program": "our DFT code", "energy_above_hull_meV_per_atom": 38, "magnetic_order_without_4f_moments": "antiferromagnetic"}, "notes_on_the_results": {"notes": ["There are imaginary modes at 6 of the 6 wavevectors that were calculated. The lowest calculated mode is 204i cm⁻¹ at A. It has 95% of its kinetic energy on O. O moves furthest. So the crystal would distort at 0 K, unless zero-point motion prevents it. Heat can make such a structure stable, which harmonic phonons can't show.", "The sums over the modes don't count as values, since they need every mode to be real. With every imaginary mode, which is 5.3% of all, taken as a real one of the same size, the sums over the zone give a mean frequency of 300 cm⁻¹, a zero-point energy of 55.8 meV per atom, and at 298 K an entropy of 24.7 and a heat capacity of 20.3 J/(K·mol of atoms). The lowest gap in the spectrum runs from 715 to 732 cm⁻¹.", "The forces are those of its calculated antiferromagnetic order at 0 K.", "The remaining notes are on the crystal's structure and ground state.", "Without a U, the gap in r²SCAN of a compound with moments on an open d shell can be several times too narrow."]}, "run_times": {"this_property": ["Our DFT code, r²SCAN single point, 59 runs (spin-polarised): from 76 s (38 atoms, 128 k-points) to 8.8 min (76 atoms, 64 k-points) on 16 vCPUs (AMD EPYC), summing to 4.9 h.", "Our DFT code, PBEsol+U single point, 2 runs (38 atoms, 18 k-points, spin-polarised): 64 to 66 s each on 4 vCPUs (AMD EPYC).", "Our DFT code, PBEsol+U single point, 2 runs (38 atoms, spin-polarised): 40 s (100 k-points) and 56 s (128 k-points) on 16 vCPUs (AMD EPYC).", "Our DFT code, PBEsol+U search for the lowest filling of the orbitals (38 atoms, 9 k-points, spin-polarised, light settings): 34 s on 4 vCPUs (AMD EPYC).", "Our DFT code, PBEsol+U relaxation (38 atoms, 36 k-points, spin-polarised, 9 steps): 2.7 min on 16 vCPUs (AMD EPYC).", "Our DFT code, PBEsol+U single point with band energies, 3 runs (38 atoms, 100 k-points, spin-polarised): from 47 s (bands at 7 k-points) to 60 s (bands at 42 k-points) on 16 vCPUs (AMD EPYC), summing to 2.6 min.", "Our DFT code, PBEsol+U DFPT permittivity and Born charges with their ground state (38 atoms, 50 k-points, 144-point k-mesh for the field's response in a reduced basis, spin-polarised): 21 min on 32 vCPUs (AMD EPYC).", "phonopy, phonon spectrum and thermal properties from given force constants (19 atoms): 3 s on 4 vCPUs (AMD EPYC).", "phonopy, phonon density of states from given force constants (19 atoms): 2 s on 4 vCPUs (AMD EPYC).", "phonopy, phonon dispersion from given force constants (19 atoms): 2 s on 4 vCPUs (AMD EPYC).", "Together these used 92 vCPU-hours."]}}